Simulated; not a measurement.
{"formula": "CsK2NpCl6", "space_group": "P2_1/c", "property": "orbital make-up of the electronic states", "method": {"name": "r²SCAN+U (U = 1 eV on Np), with Löwdin's projections of the states", "program": "dft", "known_error": "We haven't tested it with a U on an f shell, and without a U another choice of orbitals often changes a share by 10 to 60% of itself, and typically moves a centre by 0.1 eV, or by 0.3 for an early metal's d and 0.7 for a metal's p."}, "notes": ["The DFT code projects the states on free atoms' orbitals, made orthogonal by Löwdin's method, and our own script averages over energy, so counts and shares are approximate.", "A shell's centre is the mean energy of the middle 80% of its filled states, over all its element's atoms, and its marks are the means around their 10% and 90% points. Its count includes its share of the bonds, so a formally empty shell has one too.", "Energies are from the valence-band top, and states are counted down to −12 eV, or −17 for Cs 5p, K 3p, Np 6d and Cl 3p. A shell may have gaps between its marks, so its centre is a mean and needn't be a level. Weight in a distant band can pull a mark far out, and the centre too.", "The U lowers the filled states of the shell that it acts on and raises the empty ones, so these figures depend on its size.", "In reality the 5f states of Np are much changed by spin–orbit coupling and by correlation, which are left out, so their figures are only a rough guide.", "The shares of the highest filled and the lowest empty state are means over any states that are degenerate with them. Those within 0.3 eV can differ, since a flatter band nearby can outweigh that state.", "The rest of the states lies in shells that aren't named, such as most elements' outer s, or in no orbital, as between the atoms. Most metals' empty p shells aren't projected on, so their neighbours' counts and shares take in part of that weight.", "The empty d shell of Cs isn't projected on, so the other atoms' shares take in part of that weight.", "The d shell of Np is wide enough to take in part of the neighbours' states, so its weight in the filled states can be too high.", "These states are calculated without spin–orbit coupling, which would split Cs 5p.", "The remaining notes are on the crystal's structure and ground state.", "The ground state's moments on neptunium are the spins alone, without the orbital moments that spin–orbit coupling brings. The real moments on neptunium, and their order, may be quite different, or they may vanish.", "With spin–orbit coupling a gap in r²SCAN+U is usually too narrow, so it needn't be nearer the real one than the gap without.", "r²SCAN+U can choose the wrong magnetic order, or give one to a crystal that really has none."], "caution": "The crystal's structure or ground state is in some doubt; see the notes after the results.", "values": {"filled_shells": {"Cs 5p": {"electrons_per_atom": 6.0, "centre_eV": -8.11, "lower_mark_eV": -8.1, "upper_mark_eV": -8.0}, "K 3p": {"electrons_per_atom": 6.0, "centre_eV": -13.54, "lower_mark_eV": -13.6, "upper_mark_eV": -13.5}, "Np 6d": {"electrons_per_atom": 1.7, "centre_eV": null, "lower_mark_eV": null, "upper_mark_eV": -3.3}, "Np 5f": {"electrons_per_atom": 4.2, "centre_eV": -0.26, "lower_mark_eV": -2.0, "upper_mark_eV": 0.0}, "Cl 3p": {"electrons_per_atom": 5.6, "centre_eV": -3.07, "lower_mark_eV": -3.8, "upper_mark_eV": -2.5}}, "shares_within_0.3_eV_of_the_valence_band_top_percent": {"Np 5f": 92, "Cl 3p": 7, "the rest": 1}, "shares_within_0.3_eV_of_the_conduction_band_bottom_percent": {"Np 5f": 95, "Cl 3p": 3, "the rest": 2}, "shares_of_the_highest_filled_state_percent": {"Np 5f": 88, "Cl 3p": 11, "the rest": 1}, "shares_of_the_lowest_empty_state_percent": {"Np 5f": 97, "Cl 3p": 1, "the rest": 2}, "other_spins_edge_below_the_valence_band_top_eV": 2.35, "other_spins_edge_above_the_conduction_band_bottom_eV": 0.64, "top_and_bottom_have_opposite_spins": false}, "structure": {"cell": {"a": 7.772, "b": 8.137, "c": 13.471, "beta": 122.86}, "sites": [["Cs", "2a", 0, 0, 0], ["K", "4e", 0.2926, 0.0872, 0.7745], ["Np", "2d", 0.5, 0, 0.5], ["Cl", "4e", 0.1325, 0.055, 0.2868], ["Cl", "4e", 0.3179, 0.6591, 0.1005], ["Cl", "4e", 0.4322, 0.1948, 0.0597]], "relaxed_in": "r²SCAN+U (U = 1 eV on Np)", "starting_structure": "a calculated one from the Alexandria database"}, "ground_state": {"method": "r²SCAN+U", "program": "dft", "energy_above_hull_meV_per_atom": 45, "magnetic_order": "ferromagnetic", "kind_of_order_is_decided_in_this_method": false}, "notes_on_the_results": {"notes": ["Part of Np 6d lies far down, among the s bands, which pull its lower mark down to −15.3 eV, and can pull its centre too, which comes out at −5.66 eV, so neither is given as a value.", "The highest energy at which Cs 5p holds most of the states is −8.05 eV, and the next band begins 3.85 eV above that. The highest energy at which K 3p holds most of the states is −13.40 eV, and the next band begins 5.25 eV above that.", "The remaining notes are on the crystal's structure and ground state.", "The magnetic order is undecided, since the lowest states are too close to rank with confidence. The spins lie 7.8 Å or more apart and hardly couple, so they would be paramagnetic at all but the lowest temperatures.", "The electrons with a U may settle in several states, and this is the lowest that a search found in this cell."]}, "run_times": {"this_property": ["r²SCAN+U single point with density of states (20 atoms, 36 k-points, 245-point k-mesh for the density of states, spin-polarised): 2.6 min on 16 vCPUs (Intel Xeon)."]}}